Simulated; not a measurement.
{"formula": "CsAuSe3", "space_group": "C2/c", "property": "phonon spectrum", "method": {"name": "harmonic phonons by finite displacements in r²SCAN+rVV10", "program": "The DFT code for the forces and phonopy 4.13 for the interpolation, with our own scripts for the force constants and sums", "known_error": "In our tests of r²SCAN on insulators without moments, the highest optical frequency at Γ, without any longitudinal shift, was typically 1.3% from the measured one (91 crystals) and the entropy at 298 K 1.2% (62), with nine in ten within about 6 and 4%, but one soft polar mode was 30% too low."}, "notes": ["The force constants are from frozen waves at 6 distinct wavevectors, on a superlattice that is at least 13 Å across.", "The LO–TO splitting is from Born charges and ε∞ found by perturbation theory with r²SCAN.", "The sums over the modes are given whether or not the crystal survives to each temperature, and leave out anharmonicity and thermal expansion.", "An instability between the calculated wavevectors could be missed, as could a weak one to a uniform strain.", "The Debye temperature is that of a Debye spectrum with the same mean frequency, and can lie far from the usual one, which rests on the sound waves.", "The dispersion's lines are in the reciprocal axes of the conventional cell, and run from Γ up to the wave that doubles the primitive cell. A point with * is interpolated, which is least sure for the lowest branches, and can make a real mode imaginary. At ζ = 0 the longitudinal modes have their shift for that direction.", "Wavevectors q are in the reciprocal axes of the conventional cell. After ≡ comes the shortest equivalent one.", "The values leave out spin–orbit coupling.", "The remaining notes are on the crystal's structure and ground state.", "The gap in r²SCAN+rVV10 is typically 20 to 30% too narrow, by our tests."], "values": {"has_imaginary_modes": false, "highest_frequency_cm-1": 242, "optical_frequencies_at_gamma_cm-1": [18, 36, 38, 41, 48, 58, 60, 63, 64, 69, 70, 76, 79, 81, 92, 107, 107, 114, 119, 198, 200, 215, 226, 227, 233, 235, 238], "frequencies_at_zone_boundary_cm-1": {"q = (1, 0, 0) ≡ (0, 1, 0)": [15, 19, 29, 29, 32, 40, 45, 47, 54, 58, 58, 66, 68, 70, 76, 81, 85, 86, 109, 111, 113, 116, 199, 200, 217, 224, 226, 233, 235, 239], "q = (1/2, 1/2, 0)": [22, 24, 30, 37, 45, 46, 47, 48, 49, 52, 54, 60, 64, 65, 72, 73, 81, 81, 105, 108, 120, 128, 200, 203, 222, 222, 225, 229, 235, 242], "q = (1/2, 1/2, 1/2)": [23, 25, 33, 36, 38, 39, 41, 48, 51, 52, 58, 60, 66, 72, 74, 77, 78, 79, 103, 108, 121, 130, 201, 202, 221, 222, 227, 228, 239, 239], "q = (1, 0, 1/2) ≡ (0, 1, 1/2)": [23, 23, 32, 32, 38, 38, 48, 48, 52, 52, 66, 66, 68, 68, 74, 74, 86, 86, 111, 111, 113, 113, 199, 199, 220, 220, 230, 230, 237, 237], "q = (0, 0, 1/2)": [24, 24, 30, 30, 41, 41, 44, 44, 62, 62, 63, 63, 68, 68, 74, 74, 85, 85, 108, 108, 116, 116, 199, 199, 221, 221, 230, 230, 237, 237]}, "dispersion_cm-1": {"(ζ, 0, 0)": {"ζ = 0": [0, 0, 0, 18, 38, 40, 41, 48, 59, 60, 63, 64, 70, 72, 76, 79, 81, 92, 107, 108, 114, 119, 198, 200, 215, 226, 227, 235, 235, 238], "ζ = 1/2*": [24, 24, 32, 38, 41, 43, 47, 48, 51, 51, 57, 60, 65, 66, 71, 74, 80, 81, 105, 107, 120, 128, 200, 203, 222, 222, 225, 229, 235, 242], "ζ = 1": [15, 19, 29, 29, 32, 40, 45, 47, 54, 58, 58, 66, 68, 70, 76, 81, 85, 86, 109, 111, 113, 116, 199, 200, 217, 224, 226, 233, 235, 239]}, "(0, ζ, 0)": {"ζ = 0": [0, 0, 0, 18, 36, 38, 41, 48, 58, 63, 64, 67, 69, 70, 76, 79, 81, 92, 107, 107, 114, 121, 198, 200, 215, 226, 227, 233, 235, 238], "ζ = 1/2*": [9, 17, 20, 25, 33, 36, 43, 47, 58, 59, 64, 65, 68, 70, 76, 81, 81, 89, 108, 110, 113, 119, 199, 200, 216, 226, 227, 233, 235, 239], "ζ = 1": [15, 19, 29, 29, 32, 40, 45, 47, 54, 58, 58, 66, 68, 70, 76, 81, 85, 86, 109, 111, 113, 116, 199, 200, 217, 224, 226, 233, 235, 239]}, "(0, 0, ζ)": {"ζ = 0": [0, 0, 0, 18, 38, 40, 41, 48, 60, 60, 63, 64, 69, 70, 76, 79, 86, 92, 107, 107, 114, 119, 198, 200, 216, 226, 227, 233, 235, 238], "ζ = 1/4*": [14, 15, 24, 26, 38, 40, 41, 46, 60, 61, 64, 65, 67, 69, 74, 81, 82, 90, 105, 112, 112, 118, 198, 200, 217, 224, 228, 232, 236, 238], "ζ = 1/2": [24, 24, 30, 30, 41, 41, 44, 44, 62, 62, 63, 63, 68, 68, 74, 74, 85, 85, 108, 108, 116, 116, 199, 199, 221, 221, 230, 230, 237, 237]}}, "density_of_states": {"bin_width_cm-1": 20, "percent_of_modes": [2, 16, 18, 18, 6, 10, 4, 0, 0, 3, 6, 17, 1]}, "mean_frequency_cm-1": 106, "mean_frequency_by_element_cm-1": {"Cs": 52, "Au": 78, "Se": 134}, "debye_temperature_of_the_mean_frequency_K": 204, "widest_gap_cm-1": 66, "branch_groups": [{"branches": 18, "range_cm-1": [0, 93], "kinetic_energy_percent": {"Se": 41, "Cs": 33, "Au": 27}}, {"branches": 4, "range_cm-1": [101, 132], "kinetic_energy_percent": {"Se": 87, "Au": 10}}, {"branches": 2, "range_cm-1": [198, 203], "kinetic_energy_percent": {"Se": 100}}, {"branches": 6, "range_cm-1": [215, 242], "kinetic_energy_percent": {"Se": 87, "Au": 13}}], "zero_point_energy_meV_per_atom": 19.8, "vibrational_free_energy_meV_per_atom": {"50 K": 17, "100 K": 8, "200 K": -26, "298 K": -71, "600 K": -252, "1000 K": -554}, "vibrational_entropy_J_per_K_mol_atoms": {"50 K": 12.1, "100 K": 24.0, "200 K": 39.1, "298 K": 48.6, "600 K": 65.7, "1000 K": 78.4}, "isochoric_heat_capacity_J_per_K_mol_atoms": {"50 K": 14.1, "100 K": 19.9, "200 K": 23.3, "298 K": 24.2, "600 K": 24.7, "1000 K": 24.9}, "isochoric_specific_heat_at_298_K_J_per_g_K": 0.213, "mean_on_site_force_constant_N_per_m": {"Cs": 25, "Au": 119, "Se": 110}, "rms_displacement_along_one_axis_at_298_K_Å": {"Cs": 0.198, "Au": 0.157, "Se": 0.166}, "rms_displacement_along_one_axis_at_0_K_Å": {"Cs": 0.055, "Au": 0.042, "Se": 0.051}, "rms_displacement_by_axis_at_298_K_Å": {"Cs": {"a": 0.198, "b": 0.174, "c": 0.182}, "Au": {"a": 0.142, "b": 0.164, "c": 0.16}, "Se": {"a": 0.153, "b": 0.179, "c": 0.16}}}, "measured": ["Measured: highest zone-centre phonon 243 cm⁻¹ (powder, far-IR absorption)."], "structure": {"cell": {"a": 6.519, "b": 13.524, "c": 7.576, "beta": 111.72}, "sites": [["Cs", "4e", 0, 0.1518, 0.25], ["Au", "4e", 0, 0.4259, 0.25], ["Se", "4e", 0, 0.8035, 0.25], ["Se", "8f", 0.2181, 0.4133, 0.0526]], "relaxed_in": "r²SCAN+rVV10", "starting_structure": "a measured one from the Crystallography Open Database"}, "ground_state": {"method": "r²SCAN+rVV10", "program": "dft", "energy_above_hull_meV_per_atom": 7, "magnetic_order": "none"}, "notes_on_the_results": {"notes": ["The optical frequencies at Γ are without the shift of the longitudinal modes, which takes none above the highest.", "The zone's boundary is listed only where a wave doubles the cell. The softest mode there has 40% of its kinetic energy on Se, 39% on Au and 21% on Cs, and moves the atoms mostly along c."]}, "run_times": {"this_property": ["r²SCAN+rVV10 single point (10 atoms, 96 k-points): 23 s on 4 vCPUs (AMD EPYC).", "r²SCAN+rVV10 single point, 75 runs: from 10 s (10 atoms, 96 k-points) to 41 s (20 atoms, 48 k-points) on 16 vCPUs, summing to 30 min.", "r²SCAN DFPT permittivity and Born charges with their ground state (10 atoms, 80 k-points, further k-points of its own for the field's response): 64 s on 16 vCPUs (AMD EPYC).", "phonopy, phonon spectrum and thermal properties from given force constants (10 atoms): 3 s on 4 vCPUs (Intel Xeon).", "phonopy, phonon density of states from given force constants (10 atoms): 2 s on 4 vCPUs (Intel Xeon).", "phonopy, phonon dispersion from given force constants (10 atoms): 1 s on 4 vCPUs (Intel Xeon).", "Together these used 8.2 vCPU-hours."]}}